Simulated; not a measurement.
{"formula": "Rb2Na2ThS4", "space_group": "C2/m", "property": "spin–orbit splittings at the band edges", "method": {"name": "r²SCAN with spin–orbit coupling", "program": "dft", "known_error": "In our tests on 11 semiconductors with no atom heavier than tellurium, r²SCAN's split-off energies were typically 5% under the measured ones (in Carrier and Wei, arXiv:cond-mat/0403409), while its gaps are usually too narrow, and its spin splittings have had only one test against measurement (Sakano et al., arXiv:1205.3005)."}, "notes": ["The bands, and so the gap, were made self-consistent with spin–orbit coupling, with no atom moved.", "The crystal has an inversion, which with time reversal keeps every level twofold, so no band's spins are split.", "The remaining notes are on the crystal's structure and ground state.", "The gap in r²SCAN+rVV10 is typically 20 to 30% too narrow, by our tests."], "values": {"r²SCAN_gap_without_the_coupling_eV": 3.11, "r²SCAN_gap_with_the_coupling_eV": 3.11, "valence_top_at": "Γ", "conduction_bottom_at": "Γ", "valence_spin_splitting_meV": 0, "valence_spin_splitting_coefficient_α_eV_Å": 0, "conduction_spin_splitting_meV": 0, "conduction_spin_splitting_coefficient_α_eV_Å": 0}, "structure": {"cell": {"a": 15.906, "b": 4.315, "c": 7.858, "beta": 111.64}, "sites": [["Rb", "4i", 0.1383, 0, 0.5558], ["Na", "4i", 0.3185, 0, 0.0235], ["Th", "2a", 0, 0, 0], ["S", "4i", 0.1887, 0, 0.1773], ["S", "4i", 0.4929, 0, 0.2315]], "relaxed_in": "r²SCAN+rVV10", "starting_structure": "a calculated one from the Alexandria database"}, "ground_state": {"method": "r²SCAN+rVV10", "program": "dft", "energy_above_hull_meV_per_atom": 59, "magnetic_order": "none"}, "notes_on_the_results": {"notes": ["Without the coupling, neither edge is a threefold level that lies clear of the other bands, so no split-off energy is given."]}, "run_times": {"this_property": ["r²SCAN single point, 2 runs (9 atoms): 9 s (48 k-points) and 16 s (160 k-points) on 4 vCPUs (Intel Xeon).", "r²SCAN single point with band energies (9 atoms, 48 k-points, bands at 100 k-points): 12 s on 16 vCPUs (Intel Xeon).", "r²SCAN single point with band energies, 2 runs (9 atoms, 48 k-points): 8 s (bands at 10 k-points) and 17 s (bands at 32 k-points) on 4 vCPUs (Intel Xeon).", "r²SCAN+SOC single point with band energies (9 atoms, 48 k-points, with a search for the band edges over many further k-points): 20 s on 16 vCPUs (Intel Xeon).", "Together these used 12 vCPU-minutes."]}}